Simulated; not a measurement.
{"material": "amorphous P₁₀Se₇₇S₁₃", "family": "infrared chalcogenide glasses", "design": {"base": "Se", "second": "P", "second_percent": 10, "third": "S", "third_percent": 13, "fourth": null, "fourth_percent": 0}, "nominal_atomic_percent": {"P": 10.0, "S": 13.0, "Se": 77.0}, "method": "One cell of this glass, which learned potentials quenched from the melt and DFT then relaxed. One cell's values scatter about the glass's. The melts were cooled under a load, which was chosen to bring six trial glasses near their measured densities. So fast a quench leaves more disorder than a real glass has, and the composition may really crystallise or unmix. VASP then calculated the cells in r²SCAN+rVV10 at one k-point, without spin. A learned potential proposes how the ions follow a strain or a field, and directions in which it slides are pinned. That can leave one cell's modulus a fifth too high. The moduli are Voigt's averages, an upper bound. Neighbours are counted within 0.4 Å of the sum of their covalent radii but not across four-membered rings, and their means are over the atoms. The mean bond length averages each kind of bond's median. The formation energy is from the elements' crystals and molecules, with no correction. The electrons' responses are plain r²SCAN's. The spectrum is of independent electrons on a finer mesh, with the empty bands raised by HSE06's shift. Tauc's line is fitted where α is 100,000 to 400,000 per cm. The index is at 1550 nm, from that spectrum alone. The index leaves out the defects' absorption, below the Tauc gap or under 0.25 eV in r²SCAN. A nearly gapless cell's index can be a fifth from the others'.", "check_against_measurements": {"summary": "Against measurements on chalcogenide films and glasses, this method's mean error, and its root-mean-square error in a change, were: density 3% low and 4% (32 cases, and 1 with no value); Young's modulus 14% low and 20% (32 cases); index 7% high and 11% (18 cases); dielectric constant κ 4% high and 24% (8 cases, and 2 with no value); Tauc gap 22% low and 29% (27 cases). Over amorphous materials of all sorts, they were 1% high and 2% for 50 bond lengths, and 1% high and 13% for 53 coordination numbers. Between like materials the Tauc gap did no better than predicting no change. There were too few cases to judge dielectric constant κ. No formation energy or thermal conductivity was compared.", "properties": {"density": {"bar": "met", "least_change_taken_as_resolved": "10%"}, "Young's modulus": {"bar": "missed, with an error in a change of 20%, against a bar of 13% and 44% for predicting no change", "least_change_taken_as_resolved": "22%"}, "refractive index": {"bar": "missed, with an error in a change of 11%, against a bar of 3.5% and 22% for predicting no change", "least_change_taken_as_resolved": "13%"}, "mean bond length": {"bar": "missed, with an error in a change of 2.7% among films, against a bar of 2% and 22% for predicting no change", "least_change_taken_as_resolved": "4%"}, "mean coordination number": {"bar": "missed, with an error in a change of 13% (15% among films), against a bar of 10% and 69% for predicting no change", "least_change_taken_as_resolved": "17%"}}, "failed": {"Tauc gap, between like materials": "an error in a change of 29%, against a bar of 9% and 24% for predicting no change"}}, "atoms_in_the_cell": {"P": 10, "S": 13, "Se": 77}, "density_g_per_cm3": 3.748, "youngs_modulus_gpa": 12.015, "mean_coordination": 2.08, "mean_bond_length_angstrom": 2.301, "formation_energy_ev_per_atom": 0.067, "refractive_index": 2.549, "tauc_gap_ev": 1.614, "bulk_modulus_gpa": 10.283, "shear_modulus_gpa": 4.603, "hse06_gap_between_levels_at_gamma_ev": 0.403, "failures": ["It gave no response to a field. Its gap in r²SCAN is under 0.25 eV, which is too narrow for a finite field."], "structure_from_the_learned_potential": {"cubic_cell_side_angstrom": 14.379, "positions_angstrom": {"P": [[12.16, 9.119, 6.053], [5.505, 7.586, 6.016], [12.785, 6.676, 8.046], [5.667, 3.991, 10.163], [14.212, 3.916, 7.727], [2.574, 5.306, 10.402], [1.501, 11.032, 7.418], [7.451, 13.147, 2.772], [9.064, 6.229, 12.712], [6.352, 4.789, 4.644]], "S": [[1.036, 12.779, 6.536], [12.373, 4.766, 7.154], [13.624, 12.91, 12.157], [5.194, 5.513, 6.31], [6.236, 2.746, 5.112], [8.885, 4.842, 11.338], [7.033, 13.509, 4.855], [2.876, 1.634, 6.185], [1.43, 4.919, 7.25], [6.558, 8.032, 4.437], [4.504, 5.684, 9.602], [8.341, 5.387, 5.263], [5.475, 12.791, 2.025]], "Se": [[4.178, 2.297, 10.384], [3.42, 7.52, 0.748], [14.134, 1.862, 6.709], [11.485, 13.408, 12.041], [2.689, 0.282, 4.425], [8.283, 12.77, 13.982], [1.418, 11.82, 3.177], [2.611, 5.742, 12.678], [8.454, 13.321, 8.284], [10.246, 12.799, 4.983], [9.193, 8.548, 10.179], [12.252, 10.995, 7.358], [3.256, 0.08, 7.752], [0.74, 10.27, 11.314], [9.978, 11.208, 14.282], [7.976, 8.124, 12.185], [0.803, 13.364, 1.504], [6.827, 0.77, 12.54], [5.552, 10.865, 3.116], [13.747, 4.68, 1.527], [6.015, 4.431, 12.389], [13.074, 10.163, 0.215], [5.252, 8.974, 9.435], [12.894, 13.659, 1.907], [12.787, 1.218, 3.207], [4.472, 6.019, 2.263], [9.422, 0.853, 9.284], [1.909, 9.845, 1.953], [2.761, 4.895, 3.358], [10.486, 6.6, 2.409], [3.836, 1.486, 2.797], [3.915, 3.893, 13.334], [1.631, 7.243, 9.798], [9.158, 9.563, 1.363], [9.552, 0.919, 0.848], [7.945, 5.961, 0.335], [11.611, 1.393, 12.745], [9.354, 10.635, 4.952], [5.184, 1.071, 14.302], [5.552, 11.861, 5.299], [2.855, 11.759, 9.275], [11.851, 1.46, 6.873], [14.104, 3.619, 10.034], [11.681, 0.448, 9.07], [13.899, 1.582, 13.144], [7.59, 2.494, 6.875], [11.571, 5.802, 4.244], [2.925, 10.288, 5.732], [3.203, 0.406, 13.312], [2.416, 8.7, 11.562], [2.167, 2.999, 2.101], [3.268, 7.974, 6.095], [12.533, 12.328, 5.474], [11.884, 4.128, 10.557], [8.1, 11.997, 10.164], [0.218, 0.294, 11.266], [5.069, 11.294, 8.868], [13.265, 9.297, 12.413], [14.053, 7.843, 6.537], [5.222, 8.839, 0.276], [9.362, 3.476, 5.672], [8.424, 2.136, 13.494], [10.044, 10.681, 10.492], [4.878, 11.959, 12.129], [7.888, 1.013, 2.542], [10.601, 9.677, 3.211], [9.472, 4.592, 1.446], [5.21, 0.803, 8.836], [13.889, 5.636, 3.67], [6.739, 8.423, 7.75], [12.158, 2.971, 1.728], [14.212, 8.758, 1.715], [10.87, 7.752, 7.4], [12.139, 6.398, 11.135], [3.134, 12.464, 13.686], [6.721, 11.05, 13.151], [11.259, 6.506, 13.315]]}}, "structure_relaxed_by_dft": {"cubic_cell_side_angstrom": 14.448, "positions_angstrom": {"P": [[12.263, 9.25, 5.981], [5.445, 7.636, 5.992], [12.938, 6.855, 8.014], [5.601, 3.989, 10.283], [14.228, 3.991, 7.868], [2.517, 5.302, 10.568], [1.535, 11.187, 7.386], [7.558, 13.274, 2.801], [8.941, 6.176, 12.677], [6.379, 4.816, 4.698]], "S": [[1.203, 12.95, 6.485], [12.443, 4.91, 7.233], [13.801, 12.938, 12.486], [5.194, 5.57, 6.339], [6.325, 2.796, 5.201], [8.841, 4.7, 11.396], [7.168, 13.724, 4.874], [2.981, 1.683, 6.21], [1.434, 4.969, 7.521], [6.457, 8.045, 4.375], [4.423, 5.72, 9.805], [8.334, 5.473, 5.38], [5.556, 12.946, 2.091]], "Se": [[4.149, 2.272, 10.444], [3.391, 7.469, 0.449], [14.201, 2.012, 6.718], [11.705, 13.416, 12.169], [3.216, 0.417, 4.388], [8.317, 12.713, 13.952], [1.655, 12.124, 3.141], [2.443, 5.575, 12.925], [8.542, 13.32, 8.315], [10.371, 12.891, 4.978], [9.17, 8.556, 10.14], [12.439, 11.109, 7.285], [3.383, 0.099, 7.716], [0.777, 10.258, 11.646], [9.777, 10.9, 14.255], [7.77, 7.999, 12.001], [0.856, 13.638, 1.517], [6.865, 0.611, 12.623], [5.713, 11.07, 3.239], [13.744, 4.56, 1.538], [5.947, 4.375, 12.52], [13.106, 10.133, 0.437], [5.334, 9.1, 9.423], [12.983, 13.701, 1.88], [12.682, 1.135, 3.235], [4.363, 6.035, 2.106], [9.629, 0.709, 9.361], [2.03, 10.145, 1.934], [2.579, 5.094, 3.263], [10.395, 6.551, 2.347], [4.072, 1.892, 2.809], [3.891, 3.78, 13.524], [1.548, 7.247, 10.021], [8.943, 9.534, 1.506], [9.632, 0.853, 0.803], [7.893, 5.917, 0.277], [11.808, 1.402, 12.622], [9.426, 10.745, 5.031], [5.302, 1.059, 14.427], [5.783, 12.02, 5.418], [2.821, 11.768, 9.332], [11.94, 1.499, 6.855], [14.08, 3.542, 10.133], [11.856, 0.292, 8.932], [14.029, 1.59, 13.184], [7.638, 2.609, 7.019], [11.503, 5.769, 4.205], [3.075, 10.415, 5.817], [3.28, 0.413, 13.453], [2.498, 8.711, 11.683], [2.112, 3.065, 2.157], [3.234, 8.069, 6.129], [12.681, 12.411, 5.365], [11.874, 4.077, 10.657], [8.051, 12.013, 10.171], [0.436, 0.143, 11.487], [5.059, 11.415, 8.89], [13.423, 9.176, 12.769], [14.144, 7.9, 6.382], [5.218, 8.571, 14.232], [9.405, 3.607, 5.857], [8.512, 2.014, 13.479], [9.972, 10.669, 10.625], [4.784, 11.975, 12.15], [8.073, 1.079, 2.56], [10.517, 9.683, 3.248], [9.423, 4.54, 1.364], [5.288, 0.838, 8.933], [13.802, 5.732, 3.608], [6.729, 8.529, 7.673], [12.12, 2.9, 1.739], [14.437, 8.969, 1.979], [10.992, 7.914, 7.39], [12.02, 6.409, 11.075], [3.199, 12.538, 13.82], [6.681, 11.082, 13.147], [11.106, 6.63, 13.235]]}}, "run_times": ["melt and quench on a learned NEP in LAMMPS, and an anneal on PET-MAD-S 1.6, 6 runs (100 atoms): 872 to 1,520 s each on 4 vCPUs (AMD EPYC).", "r²SCAN+rVV10 relaxation in VASP, 6 runs (100 atoms): 655 to 2,177 s each on 16 vCPUs (AMD EPYC).", "r²SCAN response to a field in VASP, 2 runs (100 atoms): 1,219 to 3,023 s each on 16 vCPUs (AMD EPYC, Intel Xeon).", "r²SCAN+rVV10 force constants in VASP, 2 runs (100 atoms): 894 to 921 s each on 16 vCPUs (AMD EPYC).", "r²SCAN+rVV10 elastic constants in VASP, 6 runs (100 atoms): 582 to 1,234 s each on 16 vCPUs (AMD EPYC, Intel Xeon).", "HSE06 levels in VASP, 4 runs (100 atoms): 105 to 237 s each on 16 vCPUs (AMD EPYC).", "r²SCAN optical spectrum in VASP, 4 runs (100 atoms): 459 to 1,060 s each on 16 vCPUs (AMD EPYC, Intel Xeon).", "r²SCAN response to a field in VASP, with no result, 2 runs: 69 to 10,355 s each on 16 vCPUs (AMD EPYC)."]}